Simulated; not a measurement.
{"formula": "Cd2As2O7", "space_group": "C2/m", "property": "refractive index and optical absorption", "method": {"name": "r²SCAN by independent particles, moved to HSE06's gap, without excitons, local fields, phonons or spin–orbit coupling", "program": "dft", "known_error": "In our tests on 54 crystals with direct gaps over 1.2 eV, it missed the refractive index measured below the gap by 3% on average, while Abbe numbers were about a quarter too high, and absorption near the edge was often only half the measured."}, "notes": ["The onsets share the error of HSE06's gap. In our tests on 31 oxides and halides of Zn, Cd, Ga, In, Ge, Sn or Sb, HSE06's gap was nearly always narrower than the measured one, by 0.55 eV on average.", "The remaining notes are on the crystal's structure and ground state.", "A real form can lie above another if it is made at high pressure or temperature. DFT can also misrank two forms, as r²SCAN puts rutile above anatase, and hcp Co above bcc.", "The gap in r²SCAN is typically 20 to 30% too narrow, by our tests."], "caution": "The crystal's structure or ground state is in some doubt; see the notes after the results.", "structure": {"cell": {"a": 7, "b": 9.067, "c": 4.871, "beta": 101.73}, "sites": [["Cd", "4g", 0, 0.3039, 0], ["As", "4i", 0.227, 0, 0.41], ["O", "2c", 0, 0, 0.5], ["O", "4i", 0.3853, 0, 0.7168], ["O", "8j", 0.2355, 0.1544, 0.2236]], "relaxed_in": "r²SCAN", "starting_structure": "a measured one from the Crystallography Open Database"}, "values": {"refractive_index_at_long_wavelengths": 1.8, "electronic_permittivity": 3.23, "refractive_index_at_589_nm": 1.83, "refractive_index_at_589_nm_by_polarisation": {"at 17° from c": 1.81, "along b": 1.83, "at 28° from a": 1.84}, "birefringence_at_long_wavelengths": 0.031, "birefringence_at_589_nm": 0.032, "abbe_number": 38, "onset_of_direct_absorption_at_1_per_μm_eV": 4.28, "onset_above_band_gap_eV": 0.58, "onset_of_direct_absorption_at_10_per_μm_eV": 5.47, "direct_absorption_at_589_nm_per_μm": 0, "efficiency_of_an_ideal_solar_cell_0.5_μm_thick_by_direct_absorption_percent": 0.0}, "ground_state": {"method": "r²SCAN", "program": "dft", "energy_above_hull_meV_per_atom": 7, "magnetic_order": "none"}, "notes_on_the_results": {"notes": ["Every transition is moved up by 1.20 eV, which makes the least direct gap 4.18 eV, as in HSE06. The band gap in HSE06 is 3.69 eV, and without phonons nothing is absorbed between the two.", "The transition across r²SCAN's least direct gap, at Γ, is allowed: its Kane energy 2|p|²/m is 1.34 eV, as a mean over polarisations.", "Some polarisation reaches 1 per μm at 4.20 eV, and at 4.59 eV all of them do, a spread of 0.39 eV. The first polarisation lies at 37° from c and the last at 51° from c, 88° apart.", "Up to 11 eV, the mean ε₂, smoothed, has peaks of 2.4 at 7.3 eV and 3.0 at 10.4 eV.", "The remaining notes are on the crystal's structure and ground state.", "The crystal lies 7 meV per atom above another structure of this formula, one built by analogy with a form of Cd₂V₂O₇, in space group P-1."]}, "run_times": {"this_property": ["HSE06 single point with band energies (11 atoms, 75 k-points, bands at 8 k-points): 21 s on 16 vCPUs (AMD EPYC).", "r²SCAN single point with independent-particle optics, 2 runs (11 atoms, 120 k-points): 10 s (1 k-point for the optics, 18 empty bands) and 2.1 min (34 empty bands) on 4 vCPUs (AMD EPYC).", "Together these used 15 vCPU-minutes."]}}